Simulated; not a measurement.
{"formula": "BiTiTeO6", "space_group": "P-31c", "property": "orbital make-up of the electronic states", "method": {"name": "r²SCAN, with Löwdin's projections of the states", "program": "our DFT code", "known_error": "In our tests on 61 crystals, our DFT code and VASP agreed within 0.05 eV on a centre and 1 point on a share nine times in ten, but another choice of orbitals often changes a share by 10 to 60% of itself, and typically moves a centre by 0.1 eV, or by 0.3 for an early metal's d and 0.7 for a metal's p."}, "notes": ["Our DFT code projects the states on free atoms' orbitals, made orthogonal by Löwdin's method, and our own script averages over energy, so counts and shares are approximate.", "A shell's centre is the mean energy of the middle 80% of its filled states, over all its element's atoms, and its marks are the means around their 10% and 90% points. Its count includes its share of the bonds, so a formally empty shell has one too.", "What a shell has below the lowest energy that is counted, as in the 2s bands of N, O and F, is left out, so its count can be short.", "Energies are from the valence-band top, and states are counted down to −12 eV, or −17 for Bi 6s and Te 5s. A shell may have gaps between its marks, so its centre is a mean and needn't be a level. Weight in a distant band can pull a mark far out, and the centre too.", "The shares of the highest filled and the lowest empty state are means over any states that are degenerate with them. Those within 0.3 eV can differ, since a flatter band nearby can outweigh that state.", "The rest of the states lies in shells that aren't named, such as most elements' outer s, or in no orbital, as between the atoms. Most metals' empty p shells aren't projected on, so their neighbours' counts and shares take in part of that weight.", "These states are calculated without spin–orbit coupling, which would split Bi 6p and Te 5p.", "The remaining notes are on the crystal's structure and ground state.", "r²SCAN can choose the wrong magnetic order, or give one to a crystal that really has none."], "caution": "The crystal's structure or ground state is in some doubt; see the notes after the results.", "values": {"filled_shells": {"Bi 6s": {"electrons_per_atom": 1.8, "centre_eV": -10.11, "lower_mark_eV": -12.4, "upper_mark_eV": -2.7}, "Bi 6p": {"electrons_per_atom": 1.2, "centre_eV": -5.96, "lower_mark_eV": -7.8, "upper_mark_eV": -3.7}, "Ti 3d": {"electrons_per_atom": 2.0, "centre_eV": -4.88, "lower_mark_eV": -7.5, "upper_mark_eV": -0.9}, "Te 5s": {"electrons_per_atom": 1.1, "centre_eV": -9.77, "lower_mark_eV": -12.6, "upper_mark_eV": 0.0}, "Te 5p": {"electrons_per_atom": 1.4, "centre_eV": -7.44, "lower_mark_eV": -8.0, "upper_mark_eV": -5.6}, "O 2p": {"electrons_per_atom": 4.9, "centre_eV": -4.76, "lower_mark_eV": -7.4, "upper_mark_eV": -3.0}}, "shares_within_0.3_eV_of_the_valence_band_top_percent": {"O 2p": 41, "Ti 3d": 25, "Te 5s": 24, "Bi 6p": 4, "the rest": 5}, "shares_within_0.3_eV_of_the_conduction_band_bottom_percent": {"O 2p": 39, "Ti 3d": 28, "Te 5s": 23, "Bi 6p": 4, "Bi 6s": 1, "the rest": 5}, "shares_of_the_highest_filled_state_percent": {"O 2p": 43, "Ti 3d": 26, "Te 5s": 24, "Bi 6p": 2, "the rest": 4}, "shares_of_the_lowest_empty_state_percent": {"Ti 3d": 32, "O 2p": 31, "Te 5s": 19, "Bi 6p": 6, "Bi 6s": 2, "Te 5p": 1, "the rest": 9}}, "structure": {"cell": {"a": 5.302, "c": 9.88}, "sites": [["Bi", "2b", 0, 0, 0], ["Ti", "2c", "1/3", "2/3", 0.25], ["Te", "2d", "2/3", "1/3", 0.25], ["O", "12i", 0.0054, 0.3705, 0.1405]], "relaxed_in": "r²SCAN", "starting_structure": "a calculated one from the Alexandria database"}, "ground_state": {"method": "r²SCAN", "program": "our DFT code", "energy_above_hull_meV_per_atom": 128, "magnetic_order": "antiferromagnetic"}, "notes_on_the_results": {"notes": ["The remaining notes are on the crystal's structure and ground state.", "In r²SCAN, a gap as narrow as this crystal's is often half the real one, or less."]}, "run_times": {"this_property": ["Our DFT code, r²SCAN single point with density of states (18 atoms, 147 k-points, 864-point k-mesh for the density of states, spin-polarised): 69 s on 16 vCPUs (AMD EPYC)."]}}